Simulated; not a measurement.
{"formula": "La2Si2O7", "space_group": "P-1", "property": "elastic stiffness", "method": {"name": "r²SCAN, from the stresses under strains of about 1% with the atoms relaxed, at 0 K", "program": "dft", "known_error": "In our tests of r²SCAN on semiconductors and insulators without moments, the bulk modulus was typically 6% from the measured one (167 crystals), and the shear modulus 4%, mostly too high (57)."}, "notes": ["The constants are the independent ones, in Voigt's notation, with x along a and y in the plane of a and b.", "The first three moduli are a polycrystal's, as Hill's means of Reuss's and Voigt's bounds, and they give the sound speeds and the Debye temperature. The hydrostatic bulk modulus is a single crystal's, in the limit of zero pressure. The minimum conductivity is Cahill's estimate of what vibrations alone would carry in the same solid fully disordered, at high temperature, and isn't the crystal's.", "An elastically stable crystal can still have unstable vibrations.", "The remaining notes are on the crystal's structure and ground state.", "A crystal with this formula and space group has been made, but this one began from another, predicted structure, and needn't have the same arrangement of atoms.", "The gap in r²SCAN is typically 20 to 30% too narrow, by our tests."], "caution": "The crystal's structure or ground state is in some doubt; see the notes after the results.", "structure": {"cell": {"a": 6.857, "b": 6.949, "c": 12.534, "alpha": 86, "beta": 90.03, "gamma": 89.63}, "sites": [["La", "2i", 0.0531, 0.17, 0.1201], ["La", "2i", 0.12, 0.4157, 0.3621], ["La", "2i", 0.3499, 0.6763, 0.1004], ["La", "2i", 0.3573, 0.2457, 0.629], ["Si", "2i", 0.1457, 0.3457, 0.8832], ["Si", "2i", 0.155, 0.8738, 0.3921], ["Si", "2i", 0.3731, 0.7587, 0.5962], ["Si", "2i", 0.4888, 0.8227, 0.8215], ["O", "2i", 0.0019, 0.5027, 0.8196], ["O", "2i", 0.0076, 0.8287, 0.078], ["O", "2i", 0.0229, 0.2663, 0.5645], ["O", "2i", 0.0843, 0.07, 0.3274], ["O", "2i", 0.2293, 0.5818, 0.6187], ["O", "2i", 0.2447, 0.4045, 0.9941], ["O", "2i", 0.2933, 0.7328, 0.3235], ["O", "2i", 0.2916, 0.9172, 0.5001], ["O", "2i", 0.3092, 0.7836, 0.9027], ["O", "2i", 0.3229, 0.276, 0.81], ["O", "2i", 0.368, 0.0146, 0.136], ["O", "2i", 0.3742, 0.3606, 0.2052], ["O", "2i", 0.3962, 0.8954, 0.6986], ["O", "2i", 0.4216, 0.3234, 0.4436]], "relaxed_in": "r²SCAN", "starting_structure": "a calculated one from the Open Quantum Materials Database"}, "values": {"bulk_modulus_GPa": 124, "shear_modulus_GPa": 45.4, "young_modulus_GPa": 121, "poisson_ratio": 0.34, "elastically_stable": true, "elastic_constants_GPa": {"C11": 206, "C12": 82.2, "C13": 93.7, "C22": 219, "C23": 79.1, "C33": 196, "C44": 32.7, "C55": 45.2, "C66": 41.5, "C14": -1.0, "C15": 16.3, "C16": -7.6, "C24": 2.2, "C25": 4.7, "C26": -1.4, "C34": -14.5, "C35": 7.4, "C36": 3.8, "C45": -3.1, "C46": 6.6, "C56": 2.5}, "density_g_per_cm3": 4.97, "hydrostatic_bulk_modulus_GPa": 123, "bulk_modulus_bounds_GPa": [123, 126], "shear_modulus_bounds_GPa": [42.6, 48.3], "universal_anisotropy_index": 0.69, "bulk_over_shear_modulus": 2.74, "young_moduli_along_x_y_z_GPa": [144, 173, 135], "linear_compressibilities_along_x_y_z_per_TPa": [2.65, 2.54, 2.94], "longitudinal_sound_speed_km_per_s": 6.1, "transverse_sound_speed_km_per_s": 3.02, "mean_sound_speed_km_per_s": 3.39, "debye_temperature_K": 424, "minimum_lattice_thermal_conductivity_W_per_m_K": 1.2}, "measured": ["Measured on La2Si2O7 (type G (pseudo-orthorhombic, P21/n), P21/c): density 4.71 g/cm³ (powder, X-ray density).", "Measured on La2Si2O7 (monoclinic, P21/c): density 4.85 g/cm³."], "ground_state": {"method": "r²SCAN", "program": "dft", "energy_above_hull_meV_per_atom": 17, "magnetic_order": "none"}, "notes_on_the_results": {"notes": ["The remaining notes are on the crystal's structure and ground state.", "The crystal lies 17 meV per atom above another structure of this formula, in space group P4_1."]}, "run_times": {"this_property": ["r²SCAN relaxation in a fixed cell for the elastic constants, 13 runs (44 atoms, 36 k-points): from 37 s (3 steps) to 77 s (7 steps) on 16 vCPUs (AMD EPYC), summing to 14 min."]}}